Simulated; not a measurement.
{"formula": "RbCu3Sc2S5", "space_group": "Cmcm", "property": "relaxed structure and formation energy", "method": {"name": "r²SCAN", "program": "dft", "known_error": "On compounds other than oxides and halides in our tests, it missed measured formation enthalpies by 0.06 eV per atom and volumes by 1.6% on average. Its competing phases and elements may have used any of our builds. Put on one zero, their energies agreed within 0.13 meV per atom in nine of ten, but about one magnetic run in fifty ended in another state."}, "notes": ["A learned potential took the relaxation's first steps, and DFT finished it. No distortion of lower symmetry was looked for, except any that an order of spins or orbitals brings, so the crystal may be unstable against one.", "The hull is built from a list of measured and predicted phases of these elements, in the same method. Most of those were relaxed by a learned potential and then loosely by DFT, which in a few left the potential's cell as it was.", "In our tests the cohesive energies of 22 transition metals missed by 0.4 eV per atom on average, and a compound carries its elements' errors in proportion.", "A label such as Cu1 counts that element's sites, in the structure's order.", "The formation energy is relative to bcc Rb, fcc Cu, hcp Sc (ferromagnetic in r²SCAN, unlike the real metal; the moments lower that metal by about 40 meV per Sc atom) and orthorhombic S₈.", "Our list of phases has no other structure of this formula, so none was compared.", "r²SCAN puts Cu's and Ag's filled d levels too high, so such a compound's gap is typically 0.6 to 1.1 eV too narrow, and can close."], "structure": {"cell": {"a": 3.806, "b": 13.705, "c": 15.774}, "sites": [["Rb", "4c", 0, 0.0649, 0.25], ["Cu", "4c", 0, 0.3496, 0.25], ["Cu", "8f", 0, 0.4177, 0.5395], ["Sc", "8f", 0, 0.1932, 0.5941], ["S", "4c", 0, 0.7594, 0.25], ["S", "8f", 0, 0.1733, 0.0675], ["S", "8f", 0, 0.4337, 0.1138]], "relaxed_in": "r²SCAN", "before_relaxation": {"source": "a guess, made by putting other elements into another crystal's structure, and relaxing or resizing it with learned potentials", "space_group": "Cmcm", "cell": {"a": 3.817, "b": 13.677, "c": 15.812}, "sites": [["Rb", "4c", 0, 0.0643, 0.25], ["Cu", "4c", 0, 0.3486, 0.25], ["Cu", "8f", 0, 0.417, 0.539], ["Sc", "8f", 0, 0.1924, 0.5937], ["S", "4c", 0, 0.7599, 0.25], ["S", "8f", 0, 0.1734, 0.068], ["S", "8f", 0, 0.4338, 0.1135]]}}, "values": {"formation_energy_eV_per_atom": -1.368, "energy_above_hull_meV_per_atom": 0, "cohesive_energy_eV_per_atom": 4.57, "band_gap_eV": 1.29, "gap_is_direct": true, "least_direct_gap_eV": 1.29, "density_g_per_cm3": 4.25, "volume_Å3_per_atom": 18.7, "magnetic_order": "none", "dimensions_of_bonding": 3, "is_polar": false, "nearest_neighbours_Å": {"Cu–S": 2.27, "Sc–S": 2.54, "Rb–S": 3.24}, "neighbours": {"Rb": "8 S (2 at 3.24, 2 at 3.28 and 4 at 3.39 Å)", "Cu1": "4 S (2 at 2.27 and 2 at 2.44 Å) and 4 Sc at 3.16 Å [CuS₄ tetrahedron, angles 105 to 124°]", "Cu2": "4 S (2 at 2.32, 1 at 2.35 and 1 at 2.43 Å), 1 Cu at 2.58 Å and 3 Sc (1 at 3.20 and 2 at 3.22 Å) [CuS₄ tetrahedron, angles 104 to 115°]", "Sc": "6 S at 2.54 to 2.67 Å and 5 Cu (2 at 3.16, 1 at 3.20 and 2 at 3.22 Å) [ScS₆ octahedron, angles 85 to 94°]", "S1": "2 Cu at 2.27 Å (114° apart), 2 Sc at 2.54 Å and 2 Rb at 3.28 Å", "S2": "2 Cu at 2.32 Å (110° apart), 3 Sc (1 at 2.56 and 2 at 2.67 Å) and 1 Rb at 3.24 Å", "S3": "3 Cu (1 at 2.35, 1 at 2.43 and 1 at 2.44 Å), 2 Sc at 2.60 Å and 2 Rb at 3.39 Å"}, "shortest_distances_of_other_pairs_Å": {"Rb–Cu": 3.51, "Rb–Rb": 3.81, "Sc–Sc": 3.81}, "lowest_mixture_of_other_formulas": [{"formula": "RbCu3S2", "space_group": "P-3m1", "share_of_atoms": 0.364, "formation_energy_eV_per_atom": -0.607, "structure_is_by_analogy": true}, {"formula": "CuScS2", "space_group": "P3m1", "share_of_atoms": 0.364, "formation_energy_eV_per_atom": -1.493, "structure_is_from": "the Materials Project"}, {"formula": "RbSc3S5", "space_group": "Pnma", "share_of_atoms": 0.273, "formation_energy_eV_per_atom": -2.147, "structure_is_by_analogy": true}], "energy_above_that_mixture_meV_per_atom": -19}, "notes_on_the_results": {"notes": ["Through its 4 S, Cu1 shares edges with 4 Sc, and corners with 6 Cu (Cu–S–Cu 114 to 148°). Through its 4 S, Cu2 shares edges with 1 Cu and 3 Sc, and corners with 4 Cu (Cu–S–Cu 110 to 148°) and 4 Sc. Through its 6 S, Sc shares edges with 5 Cu and 4 Sc, and corners with 4 Cu and 1 Sc (Sc–S–Sc 150°). That count leaves out Rb.", "The relaxed crystal is itself among the listed phases, one built by analogy with a form of RbEr₂Cu₃S₅.", "No moments survive from a start with parallel spins.", "The band gap is direct, at Γ."]}, "run_times": {"relaxation_and_ground_state": ["The learned potential PET-MAD, first guess at the structure, which DFT may not use (22 atoms): 14 s on 4 vCPUs (AMD EPYC).", "r²SCAN single point (22 atoms, 24 k-points, spin-polarised): 34 s on 4 vCPUs (Intel Xeon).", "r²SCAN single point (22 atoms, 120 k-points): 18 s on 16 vCPUs (Intel Xeon).", "r²SCAN relaxation (22 atoms, 24 k-points, 5 steps): 20 s on 16 vCPUs (Intel Xeon).", "r²SCAN single point with band energies (22 atoms, 24 k-points, bands at 82 k-points): 27 s on 16 vCPUs (Intel Xeon).", "r²SCAN single point with band energies (22 atoms, 24 k-points, bands at 5 k-points): 27 s on 4 vCPUs (Intel Xeon).", "Together these used 22 vCPU-minutes."]}}